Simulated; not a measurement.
{"formula": "MgAu5", "space_group": "C2/m", "property": "relaxed structure and formation energy", "method": {"name": "r²SCAN", "program": "dft", "known_error": "On alloys and other crystals with few anions or none in our tests, it missed measured formation enthalpies by 0.05 eV per atom and volumes by 1.5% on average. Its competing phases and elements may have used any of our builds. Put on one zero, their energies agreed within 0.13 meV per atom in nine of ten, but about one magnetic run in fifty ended in another state."}, "notes": ["A learned potential took the relaxation's first steps, and DFT finished it. No distortion of lower symmetry was looked for, except any that an order of spins or orbitals brings, so the crystal may be unstable against one.", "The values with spin–orbit coupling rest on a further run, with no atom moved. All the others leave it out.", "The hull is built from a list of measured and predicted phases of these elements, in the same method. Most of those were relaxed by a learned potential and then loosely by DFT, which in a few left the potential's cell as it was.", "In our tests the cohesive energies of 22 transition metals missed by 0.4 eV per atom on average, and a compound carries its elements' errors in proportion.", "The states at the Fermi level are averaged over about 0.1 eV.", "A label such as Au1 counts that element's sites, in the structure's order.", "The formation energy is relative to hcp Mg and fcc Au."], "structure": {"cell": {"a": 5.03, "b": 8.772, "c": 5.052, "beta": 110.32}, "sites": [["Mg", "2a", 0, 0, 0], ["Au", "2d", 0, 0.5, 0.5], ["Au", "4g", 0, 0.3334, 0], ["Au", "4h", 0, 0.1635, 0.5]], "relaxed_in": "r²SCAN", "before_relaxation": {"source": "a calculated one from the Alexandria database", "space_group": "C2/m", "cell": {"a": 5.118, "b": 8.714, "c": 5.132, "beta": 109.84}, "sites": [["Mg", "2a", 0, 0, 0], ["Au", "2d", 0, 0.5, 0.5], ["Au", "4g", 0, 0.3329, 0], ["Au", "4h", 0, 0.1641, 0.5]]}}, "values": {"formation_energy_eV_per_atom": -0.258, "energy_above_hull_meV_per_atom": 21, "cohesive_energy_eV_per_atom": 3.39, "band_gap_eV": 0.0, "states_at_fermi_level_per_eV_per_atom": 0.28, "unenhanced_sommerfeld_coefficient_mJ_per_K2_per_mol_of_atoms": 0.65, "density_g_per_cm3": 16.03, "volume_Å3_per_atom": 17.42, "magnetic_order": "none", "formation_energy_with_spin_orbit_eV_per_atom": -0.262, "band_gap_with_spin_orbit_eV": 0.0, "states_at_fermi_level_with_spin_orbit_per_eV_per_atom": 0.28, "dimensions_of_bonding": 3, "is_polar": false, "nearest_neighbours_Å": {"Au–Au": 2.87, "Mg–Au": 2.88}, "neighbours": {"Mg": "12 Au at 2.88 to 2.92 Å [cuboctahedron]", "Au1": "2 Mg at 2.88 Å and 10 Au (4 at 2.89, 4 at 2.92 and 2 at 2.95 Å) [cuboctahedron]", "Au2": "9 Au at 2.88 to 2.93 Å and 3 Mg (2 at 2.91 and 1 at 2.92 Å) [cuboctahedron]", "Au3": "10 Au at 2.87 to 2.95 Å and 2 Mg at 2.90 Å [cuboctahedron]"}, "lowest_mixture_of_other_formulas": [{"formula": "Mg2Au9", "space_group": "C2/m", "share_of_atoms": 0.833, "formation_energy_eV_per_atom": -0.304, "structure_is_by_analogy": true}, {"formula": "MgAu10", "space_group": "C2/m", "share_of_atoms": 0.167, "formation_energy_eV_per_atom": -0.155, "structure_is_by_analogy": true}], "energy_above_that_mixture_meV_per_atom": 21}, "notes_on_the_results": {"notes": ["Another structure of this formula, one from Alexandria in space group Cmmm, lies 18 meV per atom below the crystal. That structure has a formation energy of −0.275 eV per atom and 17.4 Å³ per atom, and is listed with 6 atoms in its primitive cell. On its own mesh of k-points, that structure's gap is zero in r²SCAN.", "No lower state came from starting with parallel spins."]}, "run_times": {"relaxation_and_ground_state": ["The learned potential PET-MAD, first guess at the structure, which DFT may not use (6 atoms): 16 s on 4 vCPUs (AMD EPYC).", "r²SCAN single point, 5 runs (6 atoms): from 10 s (288 k-points, light settings) to 30 s (288 k-points, spin-polarised, light settings) on 4 vCPUs (Intel Xeon), summing to 99 s.", "r²SCAN relaxation, 2 runs (6 atoms, 5 steps): 14 s (360 k-points) and 14 s (864 k-points) on 16 vCPUs (Intel Xeon).", "r²SCAN single point with band energies (6 atoms, 8×8×8 k-mesh, bands at 631 k-points): 19 s on 16 vCPUs (Intel Xeon).", "r²SCAN single point with density of states (6 atoms, 192 k-points, 1,536-point k-mesh for the density of states): 9 s on 16 vCPUs (Intel Xeon).", "r²SCAN+SOC single point with density of states (6 atoms, 192 k-points, 1,536-point k-mesh for the density of states): 38 s on 16 vCPUs (Intel Xeon).", "Together these used 33 vCPU-minutes."]}}